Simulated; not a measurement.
{"formula": "NaLi2NpBr6", "space_group": "R3", "property": "Mössbauer parameters", "of": {"nucleus": "237Np"}, "method": {"name": "r²SCAN", "program": "dft", "known_error": "In our tests its isomer shifts missed 6 measured ones by 6 mm/s on average, of a range of 92."}, "notes": ["The parameters are for atoms at rest. They are calculated with harder PAW data than usual. Velocities are for the γ ray of 59.54 keV. They are calculated without the U, on the structure and in the magnetic order that r²SCAN+U gave. The coupling is eQVzz, for the ground level's tabulated quadrupole moment Q of +3886 mb (Stone, IAEA, INDC(NDS)-0833, 2021).", "The isomer shift is against NpAl₂, from the density at the nucleus by a straight line that is fitted to the measured shifts of 6 sites. So few sites, of which only one is in a metal, make the known error itself unsure. The one of Np(VI) was missed by 16 mm/s when it was left out of the fit. We haven't compared this nucleus's calculated couplings with measured ones.", "Spin–orbit coupling is left out, which can move the gradients at and beside Np. In our tests it moved some heavy elements' by next to nothing, and Bi's in Bi₂Se₃ by over half.", "The gradients are those of the magnetic state, whose order, uneven filling of the orbitals or slight distortion can give a site a gradient or an asymmetry that the structure's symmetry forbids.", "The remaining notes are on the crystal's structure and ground state.", "The ground state's moments on neptunium are the spins alone, without the orbital moments that spin–orbit coupling brings. The real moments on neptunium, and their order, may be quite different, or they may vanish.", "With spin–orbit coupling a gap in r²SCAN+U is usually too narrow, so it needn't be nearer the real one than the gap without.", "r²SCAN+U can choose the wrong magnetic order, or give one to a crystal that really has none."], "caution": "The crystal's structure or ground state is in some doubt; see the notes after the results.", "structure": {"cell": {"a": 7.163, "c": 19.322}, "sites": [["Na", "3a", 0, 0, 0], ["Li", "3a", 0, 0, 0.199], ["Li", "3a", 0, 0, 0.7018], ["Np", "3a", 0, 0, 0.505], ["Br", "9b", 0.0341, 0.3419, 0.7712], ["Br", "9b", 0.0409, 0.7005, 0.2701]], "relaxed_in": "r²SCAN+U (U = 1 eV on Np)", "starting_structure": "a calculated one from the Alexandria database"}, "values": {"sites": {"Np": {"isomer_shift_mm_per_s": 29, "quadrupole_coupling_mm_per_s": null}}}, "ground_state": {"method": "r²SCAN+U", "program": "dft", "energy_above_hull_meV_per_atom": 38, "magnetic_order": "ferromagnetic", "kind_of_order_is_decided_in_this_method": false}, "notes_on_the_results": {"notes": ["At Np the calculation gives a quadrupole coupling eQVzz of +19.34 mm/s, from Vzz = +9.89 along c and η = 0, with Vzz in 10²¹ V/m².", "No quadrupole coupling is given as a value, since the f shell may be partly filled, and this calculation can't be relied on for which of its orbitals are filled.", "No hyperfine field is given, since at Np it usually comes mostly from the 5f electrons' orbital moment, which needs spin–orbit coupling.", "The remaining notes are on the crystal's structure and ground state.", "The magnetic order is undecided, since the lowest states are too close to rank with confidence. The spins lie 7.2 Å or more apart and hardly couple, so they would be paramagnetic at all but the lowest temperatures.", "The electrons with a U may settle in several states, and this is the lowest that a search found in this cell."]}, "run_times": {"this_property": ["r²SCAN single point (10 atoms, 50 k-points, spin-polarised): 50 s on 4 vCPUs (Intel Xeon).", "r²SCAN single point (10 atoms, 162 k-points, spin-polarised): 25 s on 16 vCPUs (Intel Xeon).", "r²SCAN single point with electric field gradients (10 atoms, 162 k-points, spin-polarised, 800 eV cutoff): 72 s on 16 vCPUs (Intel Xeon).", "Together these used 29 vCPU-minutes."]}}